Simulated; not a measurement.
{"formula": "Pt2CuZn3", "space_group": "P-3m1", "property": "plasma frequency and Fermi velocity", "method": {"name": "r²SCAN", "program": "The DFT code and BoltzTraP2 26.3.1", "known_error": "In our tests on 28 metals, its plasma frequencies missed the measured ones by 13% in the median and were mostly too high, most of all in the magnets Fe and FeSn, at 1.7 and 2.6 times the measured."}, "notes": ["BoltzTraP2 interpolated the bands from 1103 irreducible k-points. The sums over the Fermi surface are at 300 K, without spin–orbit coupling. The plasma frequency is Drude's, unscreened. All electrons are taken to have one mean free path λ, which isn't calculated. Correlations that make electrons heavier are left out."], "values": {"plasma_frequency_eV": 6.47, "rms_fermi_velocity_1e5_m_per_s": 8.27, "resistivity_times_mean_free_path_1e-16_ohm_m2": 10.7, "lowest_plasma_frequency_eV": 5.85, "highest_plasma_frequency_eV": 6.76, "resistivity_times_mean_free_path_along_best_axis_1e-16_ohm_m2": 9.86, "resistivity_times_mean_free_path_along_worst_axis_1e-16_ohm_m2": 12.8}, "structure": {"cell": {"a": 4.262, "c": 10.454}, "sites": [["Pt", "1a", 0, 0, 0], ["Pt", "1b", 0, 0, 0.5], ["Pt", "2d", "1/3", "2/3", 0.172], ["Cu", "2d", "1/3", "2/3", 0.6679], ["Zn", "2c", 0, 0, 0.2532], ["Zn", "2d", "1/3", "2/3", 0.4189], ["Zn", "2d", "1/3", "2/3", 0.9146]], "relaxed_in": "r²SCAN", "starting_structure": "a calculated one from the Alexandria database"}, "ground_state": {"method": "r²SCAN", "program": "dft", "energy_above_hull_meV_per_atom": 30, "magnetic_order": "none"}, "notes_on_the_results": {"notes": ["The plasma frequency is 6.76 eV in the ab plane and 5.85 along c, with a root mean square of 6.47. On their own k-mesh, these sums have 0.32 states per eV and atom at the Fermi level.", "The resistivity times λ is 9.86 × 10⁻¹⁶ Ω m² in the ab plane and 12.8 along c, with a harmonic mean of 10.7."]}, "run_times": {"this_property": ["r²SCAN single point with band energies (12 atoms, 243 k-points, bands at 68 k-points): 23 s on 4 vCPUs (AMD EPYC).", "r²SCAN single point with band energies, 6 runs (12 atoms, 243 k-points): from 13 s (bands at 362 k-points) to 30 s (bands at 1,103 k-points) on 16 vCPUs (AMD EPYC), summing to 1.9 min.", "BoltzTraP2, band interpolation and Boltzmann transport, 4 runs (12 atoms, 6 bands): from 15 s (1,103 irreducible k-points) to 23 s (68 irreducible k-points) on 4 vCPUs (AMD EPYC), summing to 76 s.", "Together these used 36 vCPU-minutes."]}}